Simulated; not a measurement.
{"formula": "Sn2Ge2O7", "space_group": "P-1", "property": "Bader charges", "method": {"name": "r²SCAN, with Bader's analysis of the density", "program": "our DFT code", "known_error": "In our tests on over 100 crystals, our DFT code's and VASP's mean charges of an element differed by 0.01 e in the median, and by about 0.3 e at most, in perchlorates, where our DFT code's match a calculation with all the electrons."}, "notes": ["Sites are numbered by element in the order of the structure's list, and are given only where an element's atoms differ by 0.05 e or more.", "A Bader charge is not an oxidation state: in a salt it's usually smaller, and in an alloy it also counts how the atoms share the space.", "Our own script averages the atoms' charges, and gives any maximum of the density on a bond between two like atoms of a non-metal or metalloid to those atoms.", "The values leave out spin–orbit coupling.", "The remaining notes are on the crystal's structure and ground state.", "The gap in r²SCAN is typically 20 to 30% too narrow, by our tests."], "values": {"mean_charges_e": {"Sn": 2.08, "Ge": 2.49, "O": -1.31}, "charges_of_unlike_sites_e": {"Sn1": 2.65, "Sn2": 1.53, "Sn3": 2.65, "Sn4": 1.51, "Ge1": 2.5, "Ge2": 2.5, "Ge3": 2.5, "Ge4": 2.44}, "mean_basin_volumes_Å3": {"Sn": 16.2, "Ge": 7.8, "O": 14.6}}, "structure": {"cell": {"a": 6.834, "b": 6.854, "c": 13.157, "alpha": 80.64, "beta": 83.79, "gamma": 81.94}, "sites": [["Sn", "2i", 0.0761, 0.1871, 0.1388], ["Sn", "2i", 0.1417, 0.4125, 0.347], ["Sn", "2i", 0.3407, 0.259, 0.642], ["Sn", "2i", 0.4325, 0.7446, 0.1304], ["Ge", "2i", 0.064, 0.2904, 0.8728], ["Ge", "2i", 0.1432, 0.8919, 0.3693], ["Ge", "2i", 0.3527, 0.7721, 0.5761], ["Ge", "2i", 0.4402, 0.7947, 0.8014], ["O", "2i", 0.0534, 0.4753, 0.1817], ["O", "2i", 0.0439, 0.2541, 0.6334], ["O", "2i", 0.0781, 0.1284, 0.2992], ["O", "2i", 0.0977, 0.8812, 0.138], ["O", "2i", 0.1455, 0.2893, 0.9917], ["O", "2i", 0.1877, 0.9234, 0.4944], ["O", "2i", 0.2182, 0.7833, 0.8763], ["O", "2i", 0.2498, 0.5583, 0.6293], ["O", "2i", 0.2898, 0.23, 0.7979], ["O", "2i", 0.3661, 0.7669, 0.3153], ["O", "2i", 0.3899, 0.0903, 0.1443], ["O", "2i", 0.3807, 0.9309, 0.67], ["O", "2i", 0.4177, 0.2679, 0.4918], ["O", "2i", 0.4351, 0.4212, 0.2391]], "relaxed_in": "r²SCAN", "starting_structure": "a calculated one from the Materials Project"}, "ground_state": {"method": "r²SCAN", "program": "our DFT code", "energy_above_hull_meV_per_atom": 88, "magnetic_order": "none"}, "run_times": {"this_property": ["Our DFT code, r²SCAN single point with Bader charges (44 atoms, 72 k-points): 56 s on 16 vCPUs (AMD EPYC)."]}}